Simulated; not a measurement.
{"formula": "K2Cd(CN)4", "space_group": "Fd-3m", "property": "the elastic constants, and the bulk, shear and Young's moduli", "method": {"name": "small strains, starting from the crystal as relaxed in vdW-DF3-opt2", "program": "VASP 6.6.1", "run_in": "vdW-DF3-opt2", "as_run": ["VASP strained the relaxed crystal, in vdW-DF3-opt2."], "in_general": "The cell is strained slightly along each independent direction, its atoms are relaxed, and the elastic constants are read from the stresses, in the ground state's own method and magnetic order. The moduli are Hill's means for a dense polycrystal at 0 K. They say how a perfect crystal gives at first, and nothing of when it yields or breaks. Our DFT code, VASP or ABINIT gives the forces and stresses, and our own scripts fit the constants to them. Outside our DFT code they also relax the atoms, and they correct VASP's stress for its cutoff."}, "notes": ["VASP strained the relaxed crystal, in vdW-DF3-opt2."], "values": {"bulk_modulus_in_GPa": 18, "shear_modulus_in_GPa": 2, "Young's_modulus_in_GPa": 7}, "structure": {"origin_choice": 2, "cell": {"a": 12.773}, "sites": [["K", "16c", 0, 0, 0], ["Cd", "8b", 0.375, 0.375, 0.375], ["C", "32e", 0.2756, 0.2756, 0.2756], ["N", "32e", 0.2228, 0.2228, 0.2228]], "relaxed_in": "vdW-DF3-opt2", "starting_structure": "a calculated one from the Materials Project"}, "notes_on_the_results": {"notes": ["Elastic constants in GPa (atoms relaxed under strains of about 1%): C₁₁ = 22.3, C₁₂ = 15.5, C₄₄ = 1.9.", "A polycrystal, by Hill's mean: bulk modulus 17.8 GPa, shear modulus 2.4 GPa, Young's modulus 6.8 GPa, Poisson's ratio 0.44."]}, "run_times": {"this_calculation": ["The learned potential PET-OMat, finite-difference Hessian to precondition DFT's relaxation, 3 runs (22 atoms): 9 to 16 s each on 4 vCPUs (AMD EPYC), summing to 40 s.", "VASP, vdW-DF3-opt2 relaxation in a fixed cell for the elastic constants, 3 runs (22 atoms, 4×4×4 k-mesh): from 97 s (1 step) to 12 min (6 steps) on 32 vCPUs, summing to 24 min.", "Together these used 13 vCPU-hours."]}}